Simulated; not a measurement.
{"formula": "K2ZnO2", "space_group": "Ibam", "property": "spin–orbit splittings at the band edges", "method": {"name": "r²SCAN with spin–orbit coupling", "program": "dft", "known_error": "In our tests on 11 semiconductors with no atom heavier than tellurium, r²SCAN's split-off energies were typically 5% under the measured ones (in Carrier and Wei, arXiv:cond-mat/0403409), while its gaps are usually too narrow, and its spin splittings have had only one test against measurement (Sakano et al., arXiv:1205.3005)."}, "notes": ["The bands, and so the gap, were made self-consistent with spin–orbit coupling, with no atom moved.", "The crystal has an inversion, which with time reversal keeps every level twofold, so no band's spins are split.", "The remaining notes are on the crystal's structure and ground state.", "The gap in r²SCAN is typically 20 to 30% too narrow, by our tests."], "values": {"r²SCAN_gap_without_the_coupling_eV": 2.67, "r²SCAN_gap_with_the_coupling_eV": 2.67, "valence_top_at": "Γ", "conduction_bottom_at": "Γ", "valence_spin_splitting_meV": 0, "valence_spin_splitting_coefficient_α_eV_Å": 0, "conduction_spin_splitting_meV": 0, "conduction_spin_splitting_coefficient_α_eV_Å": 0}, "structure": {"cell": {"a": 5.952, "b": 10.438, "c": 5.373}, "sites": [["K", "8j", 0.1372, 0.3475, 0], ["Zn", "4a", 0, 0, 0.25], ["O", "8j", 0.1854, 0.0957, 0]], "relaxed_in": "r²SCAN", "starting_structure": "a calculated one from the Materials Project"}, "ground_state": {"method": "r²SCAN", "program": "dft", "energy_above_hull_meV_per_atom": 0, "magnetic_order": "none"}, "notes_on_the_results": {"notes": ["Without the coupling, the valence edge at Γ has three levels within 282 meV. With it, the second pair of levels there lies 237 meV lower than the first, and the third 283 meV lower. The closest fit to one threefold level has a split-off energy of 9.5 meV. That doesn't count as a value, since unrelated levels can fit so small an energy by chance.", "Without the coupling, the conduction edge isn't a threefold level that lies clear of the other bands, so it gets no split-off energy."]}, "run_times": {"this_property": ["r²SCAN+SOC single point with band energies (10 atoms, 72 k-points, with a search for the band edges over many further k-points): 10 s on 16 vCPUs (AMD EPYC)."]}}